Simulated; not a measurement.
{"formula": "C2H4O2N2", "space_group": "P2_1/c", "property": "band gap", "method": {"name": "HSE06, without phonons or spin–orbit coupling, but for the values that name the coupling", "program": "dft", "known_error": "In our tests on crystals of molecules or rare-gas atoms, HSE06's gap was 2 to 4.6 eV narrower than our G₀W₀'s and 3.8 narrower than one measured band gap, though 0.3 above one edge of absorption."}, "notes": ["Coordinates of k are in the reciprocal axes of the conventional cell."], "caution": "The crystal's structure or ground state is in some doubt; see the notes after the results.", "structure": {"cell": {"a": 3.384, "b": 6.15, "c": 8.778, "beta": 110.59}, "sites": [["C", "4e", 0.1071, 0.2217, 0.1381], ["H", "4e", 0.0212, 0.6131, 0.8718], ["H", "4e", 0.2927, 0.6698, 0.5996], ["O", "4e", 0.3834, 0.1506, 0.2623], ["N", "4e", 0.0645, 0.6052, 0.4967]], "relaxed_in": "r²SCAN+rVV10", "starting_structure": "a measured one from the Crystallography Open Database"}, "values": {"band_gap_eV": 4.82, "gap_type": "direct", "valence_top_at": "zone-boundary point k = (0.5, 0, 0)", "conduction_bottom_at": "zone-boundary point k = (0.5, 0, 0)", "least_direct_gap_eV": 4.82, "band_gap_with_spin_orbit_eV": 4.82}, "ground_state": {"method": "r²SCAN+rVV10", "program": "dft", "energy_above_hull_meV_per_atom": 232, "band_gap_eV": 3.81, "magnetic_order": "none"}, "notes_on_the_results": {"notes": ["Spin–orbit coupling doesn't change the gap in r²SCAN on this structure, and so is taken not to change HSE06's.", "The remaining notes are on the crystal's structure and ground state.", "Learned potentials relaxed some other structures of this formula and put them higher, and DFT didn't calculate them, so one may still be lower."]}, "run_times": {"this_property": ["HSE06 single point with band energies (20 atoms, 36 k-points, bands at 7 k-points): 11 s on 16 vCPUs (AMD EPYC).", "r²SCAN single point (20 atoms, 60 k-points): 7 s on 4 vCPUs (AMD EPYC).", "r²SCAN single point (20 atoms, 216 k-points): 7 s on 16 vCPUs (AMD EPYC).", "r²SCAN single point with band energies (20 atoms, 60 k-points, bands at 126 k-points): 6 s on 16 vCPUs (AMD EPYC).", "r²SCAN single point with band energies (20 atoms, 60 k-points, bands at 5 k-points): 8 s on 4 vCPUs (AMD EPYC).", "r²SCAN+SOC single point with band energies (20 atoms, 60 k-points, with a search for the band edges over many further k-points): 7 s on 16 vCPUs (Intel Xeon).", "Together these used 9.3 vCPU-minutes.", "Of these, the runs added for a study of the band edges with spin–orbit coupling (methods run: r²SCAN, r²SCAN+SOC) used 6.3 vCPU-minutes.", "A calculation may also rest on runs that weren't added for it."]}}